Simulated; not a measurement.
{"formula": "Cs2VCl6", "space_group": "I4/mmm", "property": "relaxed structure and formation energy", "method": {"name": "r²SCAN+U+rVV10 (U = 1 eV on V)", "program": "dft", "known_error": "On oxides and halides with a U in our tests, it missed measured formation enthalpies by 0.03 eV per atom and volumes by 2% on average. Its competing phases and elements may have used any of our builds. Put on one zero, their energies agreed within 0.13 meV per atom in nine of ten, but about one magnetic run in fifty ended in another state."}, "notes": ["The hull is built from a list of measured and predicted phases of these elements, in the same method. Most of those were relaxed by a learned potential and then loosely by DFT, which in a few left the potential's cell as it was.", "The energies of the metals with a U, and of O₂, F₂ and Cl₂, each have a shift that is fitted to measured formation enthalpies.", "A label such as Cl1 counts that element's sites, in the structure's order.", "The formation energy is relative to bcc Cs, V's fitted energy and Cl₂'s fitted energy.", "In our tests on five chlorides and bromides, the gap in r²SCAN with a U was up to 1.5 eV too narrow.", "r²SCAN+U+rVV10 can choose the wrong magnetic order, or give one to a crystal that really has none.", "A U can give moments to a compound with one d electron that really has none, as it does the metal SrVO₃, and VO₂, whose ions really pair."], "caution": "Some of these results are doubtful; see the notes after them.", "structure": {"cell": {"a": 7.104, "c": 10.243}, "sites": [["Cs", "4d", 0, 0.5, 0.25], ["V", "2a", 0, 0, 0], ["Cl", "4e", 0, 0, 0.2285], ["Cl", "8h", 0.2304, 0.2304, 0]], "relaxed_in": "r²SCAN+U+rVV10 (U = 1 eV on V)", "before_relaxation": {"source": "a calculated one from the Open Quantum Materials Database", "space_group": "I4/mmm", "cell": {"a": 7.474, "c": 9.912}, "sites": [["Cs", "4d", 0, 0.5, 0.25], ["V", "2a", 0, 0, 0], ["Cl", "4e", 0, 0, 0.2334], ["Cl", "8h", 0.2204, 0.2204, 0]]}}, "values": {"formation_energy_eV_per_atom": -1.831, "energy_above_hull_meV_per_atom": 0, "band_gap_eV": 1.01, "gap_is_direct": true, "least_direct_gap_eV": 1.01, "density_g_per_cm3": 3.4, "volume_Å3_per_atom": 28.72, "magnetic_order": "ferromagnetic", "kind_of_order_is_decided_in_this_method": false, "net_moment_μB_per_formula_unit": 1.0, "dimensions_of_bonding": 3, "is_polar": false, "nearest_neighbours_Å": {"V–Cl": 2.32, "Cs–Cl": 3.56}, "neighbours": {"Cs": "12 Cl (4 at 3.56 and 8 at 3.59 Å) [CsCl₁₂ cuboctahedron]", "V": "6 Cl (4 at 2.32 and 2 at 2.34 Å) [VCl₆ octahedron]", "Cl1": "1 V at 2.34 Å and 4 Cs at 3.56 Å", "Cl2": "1 V at 2.32 Å and 4 Cs at 3.59 Å"}, "lowest_mixture_of_other_formulas": [{"formula": "Cs3V2Cl9", "space_group": "P6_3/mmc", "share_of_atoms": 0.778, "formation_energy_eV_per_atom": -1.935, "structure_is_from": "the Materials Project"}, {"formula": "CsCl3", "space_group": "Pnma", "share_of_atoms": 0.222, "formation_energy_eV_per_atom": -1.248, "structure_is_by_analogy": true}], "energy_above_that_mixture_meV_per_atom": -49}, "notes_on_the_results": {"notes": ["DFT reaches this structure both by itself and after a learned potential has taken the relaxation's first steps. No distortion of lower symmetry was looked for, except any that an order of spins or orbitals brings, so the crystal may be unstable against one.", "No other structure of this formula was found to lie lower.", "The magnetic order is undecided, since the lowest states are too close to rank with confidence. The spins lie 7.1 Å or more apart and hardly couple, so they would be paramagnetic at all but the lowest temperatures.", "The gap depends on the order: in r²SCAN+U+rVV10 and on the same k-points, another state, with opposed spins and no net moment, has a gap that is 0.22 eV wider.", "Occupations of the d shells' natural orbitals, out of 1 for each spin, with U = 1 eV on V: V, majority 0.99, 0.43, 0.39, 0.21, 0.20 and minority 0.35, 0.34, 0.16 × 2, 0.11.", "The electrons with a U may settle in several states, and this is the lowest that a search found in this cell. The orbitals with a U have less symmetry than the starting structure, and the atoms were free to follow.", "The band gap is direct, at the zone-boundary point k = (0, 0, 1). Both edges of the gap belong to the majority spin. Here k is in the reciprocal axes of the conventional cell."]}, "run_times": {"relaxation_and_ground_state": ["The learned potential PET-OMat, first guess at the structure, which DFT may not use (9 atoms): 7 s on 4 vCPUs (AMD EPYC).", "r²SCAN+U+rVV10 single point (9 atoms, 3×3×3 k-mesh, spin-polarised): 52 s on 4 vCPUs (Intel Xeon).", "r²SCAN+U+rVV10 search for the lowest filling of the orbitals, 5 runs (9 atoms, 2×2×2 k-mesh, spin-polarised, light settings): 15 s to 5.8 min each on 4 vCPUs (Intel Xeon), summing to 17 min.", "r²SCAN+U+rVV10 single point, 15 runs: from 8 s (9 atoms, 3×3×3 k-mesh, spin-polarised, light settings) to 55 s (9 atoms, 48 k-points, spin-polarised) on 4 vCPUs (Intel Xeon), summing to 5.5 min.", "r²SCAN+U+rVV10 single point, 2 runs (18 atoms, spin-polarised, light settings): 4 s (24 k-points) and 5 s (32 k-points) on 16 vCPUs (AMD EPYC).", "r²SCAN+U+rVV10 relaxation, 2 runs (9 atoms, 3×3×3 k-mesh, spin-polarised, 5 steps): 36 to 43 s each on 4 vCPUs (Intel Xeon).", "r²SCAN+U+rVV10 relaxation, 6 runs (spin-polarised): from 13 s (9 atoms, 48 k-points, 2 steps) to 30 s (18 atoms, 72 k-points, 2 steps) on 16 vCPUs (Intel Xeon), summing to 2.1 min.", "r²SCAN+U+rVV10 single point with band energies, 2 runs (9 atoms, 144 k-points, spin-polarised): 9 s (bands at 63 k-points) and 15 s (bands at 4 k-points) on 16 vCPUs.", "Together these used 2.3 vCPU-hours."]}}